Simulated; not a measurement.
{"formula": "Rb3LaPm2O6", "space_group": "C2/m", "property": "relaxed structure and formation energy", "method": {"name": "r²SCAN", "program": "our DFT code", "known_error": "On compounds of trivalent lanthanides with 4f in the core in our tests, it missed measured volumes by 1.5% and five formation enthalpies by 0.1 eV per atom on average. Its competing phases and elements may have used any of our builds. Put on one zero, their energies agreed within 0.13 meV per atom in nine of ten, but about one magnetic run in fifty ended in another state."}, "notes": ["A learned potential took the relaxation's first steps, and DFT finished it. No distortion of lower symmetry was looked for, except any that an order of spins or orbitals brings, so the crystal may be unstable against one.", "The hull is built from a list of measured and predicted phases of these elements, in the same method. Most of those were relaxed by a learned potential and then loosely by DFT, which in a few left the potential's cell as it was.", "The density takes Pm's mass number as 145.", "A label such as Rb1 counts that element's sites, in the structure's order.", "Our list of phases has no other structure of this formula, so none was compared.", "Pm is calculated as trivalent, with its 4f electrons held in the core, so their moment and levels are left out. Its PAW file is pslibrary's, regenerated with an added f projector that was set by agreement with VASP.", "Holding 4f in the core leaves false steps in formation energy from one lanthanide to the next. In our tests against measurement, and relative to La₂O₃, the sesquioxides in plain r²SCAN are bound too weakly by 0.4 eV for each Pr, 0.25 for Nd and 0.1 for Sm, and too strongly by up to 0.1 for Tb to Er and 0.2 for Tm. Gd's and Lu's, with 4f in the valence, are 0.15 and 0.2 too weak on that scale. The steps are smaller in alloys. The energy above the hull mostly cancels these steps. A frozen 4f shell overstates the lanthanides' contraction. In our r²SCAN tests against measured cells, insulators' volumes were typically 2% too large with Pr or Nd and 1 to 2% too small with Dy to Tm, against 0.5% too large with Y, La or Lu.", "Promethium has no stable isotope, so this crystal is radioactive.", "The gap in r²SCAN is usually too narrow, but the 4f levels that are left out, above all Pr's and Tb's, can really lie inside a wide gap, and make the real one narrower still."], "structure": {"cell": {"a": 6.328, "b": 10.96, "c": 6.878, "beta": 107.86}, "sites": [["Rb", "2a", 0, 0, 0], ["Rb", "4g", 0, 0.3327, 0], ["La", "2d", 0, 0.5, 0.5], ["Pm", "4h", 0, 0.1666, 0.5], ["O", "4i", 0.2207, 0, 0.6816], ["O", "8j", 0.2305, 0.3301, 0.6816]], "relaxed_in": "r²SCAN", "before_relaxation": {"source": "a calculated one from the Alexandria database", "space_group": "C2/m", "cell": {"a": 6.365, "b": 11.026, "c": 6.932, "beta": 107.81}, "sites": [["Rb", "2a", 0, 0, 0], ["Rb", "4g", 0, 0.3327, 0], ["La", "2d", 0, 0.5, 0.5], ["Pm", "4h", 0, 0.1667, 0.5], ["O", "4i", 0.2207, 0, 0.6799], ["O", "8j", 0.2296, 0.3303, 0.68]]}}, "values": {"formation_energy_eV_per_atom": -2.826, "energy_above_hull_meV_per_atom": 1, "band_gap_eV": 3.87, "gap_is_direct": false, "least_direct_gap_eV": 3.91, "density_g_per_cm3": 5.71, "volume_Å3_per_atom": 18.92, "magnetic_order_without_4f_moments": "none", "dimensions_of_bonding": 3, "is_polar": false, "nearest_neighbours_Å": {"Pm–O": 2.4, "La–O": 2.46, "Rb–O": 2.93}, "neighbours": {"Rb1": "6 O (2 at 2.94 and 4 at 2.98 Å) [RbO₆ octahedron, angles 75 to 105°]", "Rb2": "6 O (2 at 2.93, 2 at 2.98 and 2 at 2.99 Å) [RbO₆ octahedron, angles 75 to 105°]", "La": "6 O at 2.46 Å [LaO₆ octahedron, angles 81 to 99°]", "Pm": "6 O at 2.40 Å [PmO₆ octahedron, angles 81 to 98°]", "O1": "2 Pm at 2.40 Å, 1 La at 2.46 Å and 3 Rb (1 at 2.94 and 2 at 2.99 Å)", "O2": "2 Pm at 2.40 Å, 1 La at 2.46 Å and 3 Rb (1 at 2.93 and 2 at 2.98 Å)"}, "shortest_distances_of_other_pairs_Å": {"Rb–Rb": 3.65, "Pm–Pm": 3.65, "La–Pm": 3.65, "Rb–Pm": 3.89, "Rb–La": 3.89}, "lowest_mixture_of_other_formulas": [{"formula": "RbPmO2", "space_group": "R-3m", "share_of_atoms": 0.667, "formation_energy_eV_per_atom": -2.827, "structure_is_by_analogy": true}, {"formula": "RbLaO2", "space_group": "R-3m", "share_of_atoms": 0.333, "formation_energy_eV_per_atom": -2.827, "structure_is_from": "the Materials Project"}], "energy_above_that_mixture_meV_per_atom": 1}, "notes_on_the_results": {"notes": ["Through its 6 O, La shares edges with 6 Pm. Through its 6 O, Pm shares edges with 3 La and 3 Pm. That count leaves out Rb.", "The formation energy is relative to bcc Rb, double hcp La, double hcp Pm and O₂ molecules.", "No moments survive from a start with parallel spins.", "The band gap is indirect, from Γ to the zone-boundary point k = (0, 1, 0). The least direct gap lies at the zone-boundary point k = (0.5, 0.5, −0.5). Here k is in the reciprocal axes of the conventional cell."]}, "run_times": {"relaxation_and_ground_state": ["The learned potential PET-OMat, first guess at the structure, which DFT may not use (12 atoms): 8 s on 4 vCPUs (AMD EPYC).", "Our DFT code, r²SCAN single point, 2 runs (12 atoms): 22 s (180 k-points) and 28 s (45 k-points, spin-polarised) on 4 vCPUs (Intel Xeon).", "Our DFT code, r²SCAN relaxation (12 atoms, 45 k-points, 6 steps): 31 s on 4 vCPUs (Intel Xeon).", "Our DFT code, r²SCAN single point with band energies (12 atoms, 45 k-points, bands at 97 k-points): 18 s on 16 vCPUs (Intel Xeon).", "Our DFT code, r²SCAN single point with band energies, 2 runs (12 atoms, 45 k-points): 20 s (bands at 44 k-points) and 33 s (bands at 41 k-points) on 4 vCPUs (Intel Xeon).", "Together these used 14 vCPU-minutes."]}}